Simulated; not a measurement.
{"formula": "Rb2GeS3", "space_group": "C2/m", "property": "large polarons", "method": {"name": "r²SCAN+rVV10, by Fröhlich's model and Feynman's solution of it, from the band masses, the Born charges and the vibrations at Γ, with the response to a field in r²SCAN", "program": "dft", "known_error": "In our tests on six simple semiconductors and halides, the electrons' coupling lay within 20% of the value that follows from measurements in five (listed by Devreese, arXiv:cond-mat/0004497) and was half of it in CuCl (whose measured phonon we took from memory), and holes, edges of d or f bands and compounds of Pb, Bi or Po weren't tested."}, "notes": ["Masses are in electron masses, at the polar phonons' energy from each band edge, and α is the Fröhlich coupling. The model leaves out short-range forces, which can trap a carrier whatever its α.", "Here k is in the reciprocal vectors of the cell that is given.", "The remaining notes are on the crystal's structure and ground state.", "The gap in r²SCAN+rVV10 is typically 20 to 30% too narrow, by our tests."], "caution": "The crystal's structure or ground state is in some doubt; see the notes after the results.", "structure": {"cell": {"a": 13.328, "b": 6.864, "c": 9.581, "beta": 124.89}, "sites": [["Rb", "4i", 0.082, 0, 0.3626], ["Rb", "4i", 0.3059, 0, 0.1844], ["Ge", "4i", 0.3804, 0, 0.8144], ["S", "4g", 0, 0.2552, 0], ["S", "4i", 0.2035, 0, 0.7739], ["S", "4i", 0.3873, 0, 0.5949]], "relaxed_in": "r²SCAN+rVV10", "starting_structure": "a measured one from the Crystallography Open Database"}, "values": {"electron_frohlich_coupling": 4.13, "electron_polaron_binding_meV": 92, "electron_polaron_mass_m_e": 3.1, "hole_frohlich_coupling": 5.51, "hole_polaron_binding_meV": null, "hole_polaron_mass_m_e": null, "mean_longitudinal_polar_phonon_meV": 21}, "ground_state": {"method": "r²SCAN+rVV10", "program": "dft", "energy_above_hull_meV_per_atom": 0, "magnetic_order": "none"}, "notes_on_the_results": {"notes": ["ε∞ is 3.47 and ε₀ is 6.85, and 1/ε∞ − 1/ε₀, as a mean over directions, is 0.143. The longitudinal polar modes that screen most lie between 8 and 55 meV. One mean stands for them only roughly.", "Electrons, at the zone-boundary point k = (1, 0, −0.5): the conductivity mass is 1.1, and α uses ⟨√m⟩² = 1.1. Summed over the polar modes, α is 4.13, and with a mean phonon of 21 meV the length √(ħ/2mω) is 12.6 Å. The polaron is bound by 92.1 meV, and its mass is 3.1. By direction and band, the masses run from about 0.80 to 2.5 or more, so one mass stands for them only roughly.", "Holes, at Γ: the conductivity mass is 1.9, and α uses ⟨√m⟩² = 2.1. Summed over the polar modes, α is 5.51, and with a mean phonon of 21 meV the length √(ħ/2mω) is 9.3 Å. The polaron is bound by 129 meV, and its mass is 12. By direction and band, the masses run from about 1.3 to 4.1 or more, so one mass stands for them only roughly. The polaron's binding and mass count as no value, since so strongly coupled a carrier may well trap itself and hop, which a large polaron's model doesn't describe. Another valley at the zone-boundary point k = (1, 0, 0), 0.06 eV further from the gap, is left out.", "The remaining notes are on the crystal's structure and ground state.", "Learned potentials relaxed some other structures of this formula and put them higher, and DFT didn't calculate them, so one may still be lower."]}, "run_times": {"this_property": ["r²SCAN+rVV10 finite-difference Γ-point phonons with their ground state (12 atoms, 45 k-points): 7 s on one H100 GPU.", "r²SCAN DFPT permittivity and Born charges with their ground state (12 atoms, 45 k-points, further k-points of its own for the field's response): 94 s on 4 vCPUs (Intel Xeon Platinum 8488C).", "r²SCAN+rVV10 single point with band energies, 2 runs (12 atoms, 30 k-points, bands at 105 k-points): 7 to 9 s each on 16 vCPUs.", "r²SCAN+rVV10 single point with band energies, 3 runs (12 atoms, 30 k-points, bands at 5 k-points): 9 to 24 s each on 4 vCPUs (Intel Xeon), summing to 48 s.", "Together these used 14 vCPU-minutes and 7 s of an H100."]}}